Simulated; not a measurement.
{"formula": "Ta3Cr8Si8", "space_group": "Pnma", "property": "orbital make-up of the electronic states", "method": {"name": "r²SCAN, with Löwdin's projections of the states", "program": "our DFT code", "known_error": "In our tests on 61 crystals, our DFT code and VASP agreed within 0.05 eV on a centre and 1 point on a share nine times in ten, but another choice of orbitals often changes a share by 10 to 60% of itself, and typically moves a centre by 0.1 eV, or by 0.3 for an early metal's d and 0.7 for a metal's p."}, "notes": ["Our DFT code projects the states on free atoms' orbitals, made orthogonal by Löwdin's method, and our own script averages over energy, so counts and shares are approximate.", "A shell's centre is the mean energy of the middle 80% of its filled states, over all its element's atoms, and its marks are the means around their 10% and 90% points. Its count includes its share of the bonds, so a formally empty shell has one too.", "Energies are from the Fermi level, and states are counted down to −17 eV. A shell may have gaps between its marks, so its centre is a mean and needn't be a level. Weight in a distant band can pull a mark far out, and the centre too.", "Densities of states are of both spins, and are converged to about 5%, except beside narrow peaks and in dips. Those at the Fermi level are averaged over about 0.1 eV, so beside a steep edge they take in its tail.", "The rest of the states lies in shells that aren't named, such as most elements' outer s, or in no orbital, as between the atoms. Most metals' empty p shells aren't projected on, so their neighbours' counts and shares take in part of that weight.", "These states are calculated without spin–orbit coupling, which would split Ta 5d.", "The remaining notes are on the crystal's structure and ground state.", "r²SCAN can give a metal moments that are too large, or that the real one lacks, and can choose the wrong order."], "caution": "The crystal's structure or ground state is in some doubt; see the notes after the results.", "values": {"filled_shells": {"Ta 5d": {"electrons_per_atom": 4.3, "centre_eV": -3.08, "lower_mark_eV": -7.3, "upper_mark_eV": -0.7}, "Cr 3d": {"electrons_per_atom": 5.2, "centre_eV": -2.34, "lower_mark_eV": -5.1, "upper_mark_eV": -0.6}, "Si 3p": {"electrons_per_atom": 2.9, "centre_eV": -4.21, "lower_mark_eV": -7.8, "upper_mark_eV": -1.9}}, "states_at_the_fermi_level_per_eV_per_atom": 0.54, "mean_states_per_eV_per_atom_in_ranges_from_the_fermi_level": {"−1.5 to 0 eV": 0.61, "−0.3 to 0 eV": 0.49, "0 to 0.3 eV": 0.53, "0 to 1.5 eV": 0.76}, "shares_at_the_fermi_level_percent": {"Cr 3d": 71, "Ta 5d": 16, "Si 3p": 8, "the rest": 6}, "states_at_the_fermi_level_per_eV_per_atom_of_its_element": {"Ta 5d": 0.55, "Cr 3d": 0.91, "Si 3p": 0.097}}, "structure": {"cell": {"a": 13.143, "b": 4.837, "c": 15.761}, "sites": [["Ta", "4c", 0.0663, 0.25, 0.1957], ["Ta", "4c", 0.2486, 0.25, 0.4717], ["Ta", "4c", 0.3653, 0.25, 0.042], ["Cr", "4c", 0.1214, 0.25, 0.9941], ["Cr", "4c", 0.1365, 0.25, 0.6563], ["Cr", "4c", 0.3141, 0.25, 0.7474], ["Cr", "4c", 0.4553, 0.25, 0.5943], ["Cr", "8d", 0.0592, 0.0041, 0.377], ["Cr", "8d", 0.1351, 0.0068, 0.8265], ["Si", "4c", 0.0503, 0.25, 0.517], ["Si", "4c", 0.2084, 0.25, 0.307], ["Si", "4c", 0.2743, 0.25, 0.8959], ["Si", "4c", 0.4116, 0.25, 0.1992], ["Si", "4c", 0.4499, 0.25, 0.4402], ["Si", "4c", 0.4986, 0.25, 0.7473], ["Si", "8d", 0.2132, 0.4997, 0.1164]], "relaxed_in": "r²SCAN", "starting_structure": "a calculated one from the Materials Project"}, "ground_state": {"method": "r²SCAN", "program": "our DFT code", "energy_above_hull_meV_per_atom": 0, "magnetic_order": "antiferromagnetic"}, "notes_on_the_results": {"notes": ["Within 1.5 eV of the Fermi level the density of states, per eV and atom and averaged over about 0.1 eV, is highest (0.98) at +1.30 eV. Within 1.5 eV of the Fermi level it is lowest (0.46) at −0.20 eV.", "The remaining notes are on the crystal's structure and ground state.", "In its magnetic order, a distortion shifts atoms by up to 0.02 Å, which is averaged out in the structure that is given."]}, "run_times": {"this_property": ["Our DFT code, r²SCAN single point with density of states (76 atoms, 72 k-points, 350-point k-mesh for the density of states, spin-polarised): 1.8 h on 16 vCPUs (AMD EPYC)."]}}